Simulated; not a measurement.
{"formula": "La2Pd4Ge3As", "space_group": "P4mm", "property": "plasma frequency and Fermi velocity", "method": {"name": "r²SCAN", "program": "The DFT code and BoltzTraP2 26.3.1", "known_error": "In our tests on 28 metals, its plasma frequencies missed the measured ones by 13% in the median and were mostly too high, most of all in the magnets Fe and FeSn, at 1.7 and 2.6 times the measured."}, "notes": ["BoltzTraP2 interpolated the bands from 270 irreducible k-points. The sums over the Fermi surface are at 300 K, without spin–orbit coupling. The plasma frequency is Drude's, unscreened. All electrons are taken to have one mean free path λ, which isn't calculated. Correlations that make electrons heavier are left out."], "values": {"plasma_frequency_eV": 4.68, "rms_fermi_velocity_1e5_m_per_s": 6.27, "resistivity_times_mean_free_path_1e-16_ohm_m2": 14.5, "lowest_plasma_frequency_eV": 4.13, "highest_plasma_frequency_eV": 5.61, "resistivity_times_mean_free_path_along_best_axis_1e-16_ohm_m2": 11.0, "resistivity_times_mean_free_path_along_worst_axis_1e-16_ohm_m2": 17.2}, "structure": {"cell": {"a": 4.369, "c": 10.213}, "sites": [["La", "1a", 0, 0, 0], ["La", "1b", 0.5, 0.5, 0.4952], ["Pd", "2c", 0.5, 0, 0.2485], ["Pd", "2c", 0.5, 0, 0.7479], ["Ge", "1a", 0, 0, 0.3759], ["Ge", "1a", 0, 0, 0.6206], ["Ge", "1b", 0.5, 0.5, 0.8678], ["As", "1b", 0.5, 0.5, 0.1149]], "relaxed_in": "r²SCAN", "starting_structure": "a calculated one, made by putting other elements into a structure from the Materials Project or the Crystallography Open Database and relaxing it with the learned potential PET-OMat"}, "ground_state": {"method": "r²SCAN", "program": "dft", "energy_above_hull_meV_per_atom": 41, "magnetic_order": "none"}, "notes_on_the_results": {"notes": ["The plasma frequency is 4.13 eV in the ab plane and 5.61 along c, with a root mean square of 4.68. On their own k-mesh, these sums have 0.42 states per eV and atom at the Fermi level.", "The resistivity times λ is 17.2 × 10⁻¹⁶ Ω m² in the ab plane and 11.0 along c, with a harmonic mean of 14.5."]}, "run_times": {"this_property": ["r²SCAN single point with band energies (10 atoms, 256 k-points, bands at 50 k-points): 32 s on 4 vCPUs (AMD EPYC).", "r²SCAN single point with band energies, 4 runs (10 atoms, 256 k-points): from 15 s (bands at 115 k-points) to 38 s (bands at 320 k-points) on 16 vCPUs (AMD EPYC), summing to 1.9 min.", "BoltzTraP2, band interpolation and Boltzmann transport, 3 runs (10 atoms): from 5 s (5 bands, 50 irreducible k-points) to 5 s (6 bands, 270 irreducible k-points) on 4 vCPUs (AMD EPYC), summing to 15 s.", "Together these used 33 vCPU-minutes."]}}